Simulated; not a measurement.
{"formula": "Mn3(SeO3)4", "space_group": "P-1", "property": "magnetic ground state among collinear orders", "method": {"name": "r²SCAN+U+rVV10 (U = 1.7 eV on Mn)", "program": "dft", "known_error": "On oxides and halides with a U in our tests, it told rightly whether a magnet has a net moment or is an antiferromagnet in 158 of 184, missed measured ordered moments by 0.3 μB on average, and gave an order to 10 of 11 that really have none. Its competing phases and elements may have used any of our builds. Put on one zero, their energies agreed within 0.13 meV per atom in nine of ten, but about one magnetic run in fifty ended in another state."}, "notes": ["The moments are spins alone, and a site's is that within a sphere whose radius is about 0.4 of its atom's shortest bond.", "A label such as Mn1 counts that element's sites, in the structure's order.", "In our tests on oxides, the gap in r²SCAN with a U missed measured ones by 0.5 eV on average, and was about as often too wide as too narrow."], "caution": "Some of these results are doubtful; see the notes after them.", "values": {"magnetic_order": "ferromagnetic", "kind_of_order_is_decided_in_this_method": false, "net_moment_μB_per_formula_unit": 13.0, "magnetisation_T": 0.57, "site_moments_μB": {"Mn1": 3.38, "Mn2": 3.36, "Mn3": 3.38, "Mn4": 4.17, "O1": 0.06, "O5": -0.04, "O8": 0.07}, "list_of_orders": [{"order": "parallel spins", "energy_meV_per_magnetic_atom": 0}, {"order": "spins opposed in none of the Mn2–Mn3 pairs at 3.16 Å, none of the Mn3–Mn4 pairs at 3.35 Å, none of the Mn1–Mn4 pairs at 3.60 Å, none of the Mn2–Mn4 pairs at 3.91 Å and all at 6.32 Å", "energy_meV_per_magnetic_atom": 0.0}, {"order": "spins opposed in none of the Mn2–Mn3 pairs at 3.16 Å, all of the Mn3–Mn4 pairs at 3.35 Å, none of the Mn1–Mn4 pairs at 3.60 Å, none of the Mn2–Mn4 pairs at 3.91 Å and all at 6.32 Å", "energy_meV_per_magnetic_atom": 0.6}, {"order": "spins opposed in all of the Mn2–Mn3 pairs at 3.16 Å, none of the Mn3–Mn4 pairs at 3.35 Å, none of the Mn1–Mn4 pairs at 3.60 Å, none of the Mn2–Mn4 pairs at 3.91 Å and all at 6.32 Å", "energy_meV_per_magnetic_atom": 5.8}]}, "structure": {"cell": {"a": 8.277, "b": 8.245, "c": 9.957, "alpha": 73.1, "beta": 93.73, "gamma": 57.71}, "sites": [["Mn", "1a", 0, 0, 0], ["Mn", "1b", 0, 0, 0.5], ["Mn", "2i", 0.0686, 0.2487, 0.2304], ["Mn", "2i", 0.0629, 0.6103, 0.3235], ["Se", "2i", 0.2697, 0.1933, 0.9644], ["Se", "2i", 0.2941, 0.1272, 0.5695], ["Se", "2i", 0.3071, 0.6766, 0.8355], ["Se", "2i", 0.3542, 0.7174, 0.329], ["O", "2i", 0.0479, 0.4216, 0.8647], ["O", "2i", 0.1018, 0.102, 0.6017], ["O", "2i", 0.1039, 0.7495, 0.9132], ["O", "2i", 0.1501, 0.7973, 0.1931], ["O", "2i", 0.141, 0.7261, 0.6745], ["O", "2i", 0.2011, 0.2799, 0.3846], ["O", "2i", 0.2206, 0.31, 0.6372], ["O", "2i", 0.2366, 0.9143, 0.3942], ["O", "2i", 0.2159, 0.0209, 0.9587], ["O", "2i", 0.2801, 0.1765, 0.1409], ["O", "2i", 0.3358, 0.5308, 0.4352], ["O", "2i", 0.4431, 0.4235, 0.9046]], "relaxed_in": "r²SCAN+U+rVV10 (U = 1.7 eV on Mn)", "starting_structure": "a calculated one from the Materials Project"}, "ground_state": {"method": "r²SCAN+U+rVV10", "program": "dft", "energy_above_hull_meV_per_atom": 42}, "notes_on_the_results": {"notes": ["By their coarse meshes of k-points, the list's energies can be several meV off.", "The crystal's relaxation moved far from the starting structure.", "The magnetic order is undecided, since the lowest states are too close to rank with confidence. One of them has opposed spins and no net moment, and the values are for another.", "This is the lowest state found from 46 collinear starts. The list's distances and energies, per Mn, are from rougher runs with fewer k-points, on the structure relaxed from parallel spins. With the two compared states relaxed and with the full k-points, the best other state lies within 0.1 meV per Mn of it. The gap depends on the order: in r²SCAN+U+rVV10 and on the same k-points, another state, with opposed spins and no net moment, has a gap that is 0.22 eV wider. In the rougher runs, an opposed order at +0.6 meV per Mn has a gap in r²SCAN+U+rVV10 that is 0.29 eV wider than parallel spins'. The list leaves out further states, from +0.7 up.", "The electrons with a U may settle in several states, and this is the lowest that a search found in this cell."]}}